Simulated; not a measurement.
{"formula": "Al2SiO4(OH)2", "space_group": "Pnma", "property": "relaxed structure and ground state", "method": {"name": "vdW-DF3-opt2", "program": "VASP 6.6.1", "in_general": "The crystal is relaxed with density functional theory in VASP, a plane-wave PAW code, using vdW-DF3-opt2, a nonlocal van der Waals functional, with spin. DFT starts from a learned potential's guess (PET-MAD or PET-OMat) where that lies near the starting structure, and from the starting structure too where the guess goes far. A few collinear magnetic orders are tried wherever a moment survives, and the relaxation keeps the starting symmetry unless such an order lowers it. All this is at 0 K, for perfectly ordered crystals, without zero-point energy, spin–orbit coupling or a Hubbard U. VASP gives the energies, forces and stresses, and our own optimiser moves the atoms and the cell, with the stress corrected for the finite cutoff.", "caveats": ["The real crystal has each H in one of two places at random. This is an ordered model of it."]}, "structure": {"cell": {"a": 9.004, "b": 8.56, "c": 4.678}, "sites": [["Al", "8d", 0.13, 0.0804, 0.0958], ["H", "8d", 0.2215, 0.1367, 0.5568], ["Si", "4c", 0.4391, 0.25, 0.899], ["O", "4c", 0.0293, 0.25, 0.2929], ["O", "4c", 0.2535, 0.25, 0.9284], ["O", "8d", 0.0071, 0.5942, 0.214], ["O", "8d", 0.248, 0.5638, 0.9081]], "relaxed_in": "vdW-DF3-opt2", "starting_structure": "a calculated one from the Open Quantum Materials Database", "before_relaxation": {"space_group": "Pnma", "cell": {"a": 8.948, "b": 8.479, "c": 4.662}, "sites": [["Al", "8d", 0.1298, 0.0802, 0.0974], ["H", "8d", 0.2211, 0.1383, 0.5615], ["Si", "4c", 0.4392, 0.25, 0.9004], ["O", "4c", 0.0276, 0.25, 0.2897], ["O", "4c", 0.2531, 0.25, 0.9283], ["O", "8d", 0.0061, 0.5933, 0.2162], ["O", "8d", 0.2482, 0.5652, 0.9115]]}}, "values": {"volume_Å3_per_atom": 8.2, "density_g_per_cm3": 3.32, "formation_energy_eV_per_atom": -2.565, "band_gap_eV": 5.35, "least_direct_gap_eV": 5.35, "magnetic_order": "none"}, "notes_on_the_results": {"notes": ["Relaxed Al₂SiO₄(OH)₂: space group Pnma, 44 atoms in the primitive cell, 8.20 Å³ per atom, 3.32 g/cm³", "Neighbours: Al has 6 O at 1.83 to 1.99 Å [AlO₆ octahedron, angles 84 to 100°]. H has 1 O at 0.97 Å, and faces 1 O at 2.01 Å (O–H···O 152°). Si has 4 O (1 at 1.65, 2 at 1.66 and 1 at 1.68 Å) [SiO₄ tetrahedron, angles 107 to 115°]. O1, O2 and O3 have 1 Si at 1.65 to 1.68 Å and 2 Al at 1.91 to 1.99 Å. O4 has 1 H at 0.97 Å and 2 Al at 1.83 and 1.85 Å (Al–O–Al 141°). The shortest Al–Al distance is 2.86 Å and Al–Si 3.22 Å.", "Formation energy: −2.565 eV per atom, from fcc Al (space group Fm-3m), H₂ molecules, Si (space group Fd-3m) and O₂ molecules.", "Magnetism: no moments survive from a start with parallel spins.", "Band gap (vdW-DF3-opt2): 5.35 eV, direct, at Γ."]}, "run_times": {"this_calculation": ["The learned potential PET-MAD, first guess at the structure, which DFT may not use (44 atoms): 22 s on 4 vCPUs (AMD EPYC).", "VASP, vdW-DF3-opt2 single point, 2 runs (44 atoms): 1.7 min (16 k-points, spin-polarised, light settings) and 3.0 min (60 k-points) on 32 vCPUs (AMD EPYC).", "The learned potential PET-OMat, finite-difference Hessian to precondition DFT's relaxation (44 atoms): 13 s on 4 vCPUs (Intel Xeon).", "VASP, vdW-DF3-opt2 relaxation (44 atoms, 16 k-points, 4 steps): 5.0 min on 32 vCPUs (AMD EPYC).", "VASP, vdW-DF3-opt2 single point with band energies (44 atoms, 24 k-points, bands at 62 k-points): 6.3 min on 32 vCPUs (AMD EPYC).", "Together these used 8.6 vCPU-hours."]}}